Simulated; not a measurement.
{"formula": "Pt12Ga3Sb", "space_group": "P4/mmm", "property": "plasma frequency and Fermi velocity", "method": {"name": "r²SCAN", "program": "The DFT code and BoltzTraP2 26.3.1", "known_error": "In our tests on 28 metals, its plasma frequencies missed the measured ones by 13% in the median and were mostly too high, most of all in the magnets Fe and FeSn, at 1.7 and 2.6 times the measured."}, "notes": ["BoltzTraP2 interpolated the bands from 225 irreducible k-points. The sums over the Fermi surface are at 300 K, without spin–orbit coupling. The plasma frequency is Drude's, unscreened. All electrons are taken to have one mean free path λ, which isn't calculated. Correlations that make electrons heavier are left out."], "values": {"plasma_frequency_eV": 2.3, "rms_fermi_velocity_1e5_m_per_s": 2.67, "resistivity_times_mean_free_path_1e-16_ohm_m2": 27.0, "lowest_plasma_frequency_eV": 1.34, "highest_plasma_frequency_eV": 2.65, "resistivity_times_mean_free_path_along_best_axis_1e-16_ohm_m2": 21.1, "resistivity_times_mean_free_path_along_worst_axis_1e-16_ohm_m2": 62.8}, "structure": {"cell": {"a": 3.942, "c": 15.794}, "sites": [["Pt", "1a", 0, 0, 0], ["Pt", "1b", 0, 0, 0.5], ["Pt", "2g", 0, 0, 0.246], ["Pt", "4i", 0, 0.5, 0.1224], ["Pt", "4i", 0, 0.5, 0.3678], ["Ga", "1c", 0.5, 0.5, 0], ["Ga", "2h", 0.5, 0.5, 0.2402], ["Sb", "1d", 0.5, 0.5, 0.5]], "relaxed_in": "r²SCAN", "starting_structure": "a calculated one from the Alexandria database"}, "ground_state": {"method": "r²SCAN", "program": "dft", "energy_above_hull_meV_per_atom": 23, "magnetic_order": "none"}, "notes_on_the_results": {"notes": ["The plasma frequency is 2.65 eV in the ab plane and 1.34 along c, with a root mean square of 2.30. On their own k-mesh, these sums have 0.44 states per eV and atom at the Fermi level.", "The resistivity times λ is 21.1 × 10⁻¹⁶ Ω m² in the ab plane and 62.8 along c, with a harmonic mean of 27.0."]}, "run_times": {"this_property": ["r²SCAN single point with band energies, 5 runs (16 atoms, 196 k-points): from 11 s (bands at 44 k-points) to 60 s (bands at 320 k-points) on 16 vCPUs, summing to 2.4 min.", "BoltzTraP2, band interpolation and Boltzmann transport, 3 runs (16 atoms, 10 bands): from 3 s (98 irreducible k-points) to 4 s (225 irreducible k-points) on 4 vCPUs (AMD EPYC), summing to 11 s.", "Together these used 39 vCPU-minutes."]}}